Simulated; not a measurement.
{"formula": "CdZn3Se4", "space_group": "Amm2", "property": "point defect", "of": {"defect": "Se on Zn's site", "site": ["Zn", "4e", 0.5, 0.2486, 0.2477]}, "method": {"name": "HSE06 supercell at one k-point, with the atoms held where r²SCAN+rVV10 left them after a search in PBEsol, and corrected for its size", "program": "VASP 6.6.1, with our DFT code for the band gap and the permittivities, and pydefect 0.10.1 for the correction"}, "notes": ["Charges from +4 to −2 were calculated, in a supercell of 48 atoms whose images lie 10.8 Å apart. There, at one mean-value k-point, away from Γ, VASP relaxed 30 defect structures with PBEsol, and then, with r²SCAN+rVV10, the best at each charge that the defect held. A relaxation stops, often at its first step in the second functional, once it is predicted to gain under 4 meV more in the first or 8 meV in the second, and that gain is counted. One that runs out of steps may have up to 50 meV left. The size correction (after Kumagai and Oba) uses a static permittivity of 9.6 to 9.7 by axis. Of two sites it is on the one that is lowest at a charge of +4, by 0.14 eV in PBEsol. Its other charges were started only there, and on another site its levels may differ.", "Only the nearest neighbours are listed, so longer bonds may be left out.", "The remaining notes are on the crystal's structure and ground state.", "The gap in r²SCAN+rVV10 is typically 20 to 30% too narrow, by our tests."], "caution": "Some of these results are doubtful; see the notes after them.", "structure": {"cell": {"a": 4.057, "b": 8.147, "c": 11.548}, "sites": [["Cd", "2a", 0, 0, 0], ["Zn", "2a", 0, 0, 0.4969], ["Zn", "4e", 0.5, 0.2486, 0.2477], ["Se", "2b", 0.5, 0, 0.3722], ["Se", "2b", 0.5, 0, 0.8606], ["Se", "4d", 0, 0.2381, 0.6284]], "relaxed_in": "r²SCAN+rVV10", "starting_structure": "a calculated one from the Materials Project"}, "values": {"host_band_gap_eV": 2.03, "stable_charges": [2, 1, 0, -2], "further_charges_may_be_stable": true, "transition_levels": [{"charges": "+2/+1", "above_valence_band_eV": 0.11, "below_conduction_band_eV": 1.92}, {"charges": "+1/0", "above_valence_band_eV": 0.38, "below_conduction_band_eV": 1.65}, {"charges": "0/-2", "above_valence_band_eV": 1.68, "below_conduction_band_eV": 0.35}]}, "ground_state": {"method": "r²SCAN+rVV10", "program": "our DFT code", "energy_above_hull_meV_per_atom": 19, "magnetic_order": "none"}, "notes_on_the_results": {"notes": ["VASP then ran HSE06 on five of the defect's structures and on the perfect cell, with the atoms held. Those are the states that were stable in r²SCAN or might become so, and the hybrid hasn't tested any other charge. The valence-band top is the perfect cell's highest level, moved by r²SCAN's step from its k-point to the true top, and the gap of 2.0 eV is HSE06's by our DFT code.", "As the Fermi level rises through the gap, the defect's charge goes from +2 to +1, then 0, then −2. (+2/+1) lies 0.11 eV above the valence-band top and 1.92 eV below the conduction-band bottom. (+1/0) lies 0.38 eV above the valence-band top and 1.65 eV below the conduction-band bottom. (0/−2) lies 1.68 eV above the valence-band top and 0.35 eV below the conduction-band bottom. It takes more than one electron at once, but there the charge −1 lies 0.10 eV higher, so near that a negative U isn't shown.", "Counting from the valence-band top, the study from r²SCAN+rVV10's energies, in the same gap, has (+2/+1) at 0.10 eV; (+1/0) at 0.40 eV; (0/−2) at 1.57 eV.", "At a charge of +2, it has 4 Se at 2.43 to 2.78 Å, where Zn had 4 Se at 2.43 to 2.48 Å. At a charge of +1, with one unpaired electron and 66% of the atoms' spin on two Se, it has 3 Se at 2.43 to 2.61 Å, where Zn had 4 Se at 2.43 to 2.48 Å (of which 1 Se is now 3.15 Å away), and lies 0.5 Å off the site. At a charge of 0, it has 3 Se at 2.44 to 2.60 Å, where Zn had 4 Se at 2.43 to 2.48 Å (of which 1 Se is now 3.50 Å away), and lies 1.0 Å off the site. At a charge of −2, it has 1 Se at 2.39 Å and 1 Zn at 2.42 Å, where Zn had 4 Se at 2.43 to 2.48 Å (of which 3 Se are now 2.96 to 3.53 Å away), and lies 1.7 Å off the site, and one Se atom has moved 1.1 Å away from the defect's site.", "That near the valence-band top, and at so high a charge, (+2/+1) may not lie in the gap at all, given the error of the correction for the cell's size.", "The remaining notes are on the crystal's structure and ground state.", "Another structure of this formula, one from the Materials Project in space group P-43m, lies 6 meV per atom below the crystal."], "on_the_method": {"known_error": "This sort of defect wasn't checked systematically, but donors' levels deeper than 0.1 eV were 0.3 eV from measured ones on average, and anion vacancies' 0.5 eV."}}, "run_times": {"this_property": ["Our DFT code, r²SCAN single point, 2 runs (8 atoms): 9 s (54 k-points) and 20 s (224 k-points) on 4 vCPUs (AMD EPYC).", "Our DFT code, r²SCAN single point with band energies, 2 runs (8 atoms, 54 k-points): 8 s (bands at 4 k-points) and 14 s (bands at 76 k-points) on 4 vCPUs (AMD EPYC).", "Our DFT code, HSE06 single point (8 atoms, 54 k-points): 24 s on 16 vCPUs (AMD EPYC).", "Our DFT code, r²SCAN single point with band energies (8 atoms, 96 k-points, bands at 4 k-points): 11 s on 4 vCPUs (Intel Xeon).", "Our DFT code, r²SCAN DFPT Γ-point phonons, permittivity and Born charges with their ground state (8 atoms, 80 k-points, 539-point k-mesh for the density and further k-points of its own for the field's response): 2.6 min on 16 vCPUs (Intel Xeon).", "pydefect, finite-size charge corrections, 32 runs: 2 to 3 s each on 4 vCPUs, summing to 66 s.", "Its runs, timed or not, include those on the perfect crystal, and the semilocal search for the defect's structures."]}}